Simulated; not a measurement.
{"formula": "TbCr6Ge6", "space_group": "Amm2", "property": "magnetic moments under pressure", "method": {"name": "r²SCAN, from cells of slightly less and more volume with the shape and atoms relaxed, at 0 K", "program": "our DFT code", "known_error": "In our tests of r²SCAN on three strongly magnetic metals, the net moment's fall with pressure was within 12% of the measured one in two of them, but three times too small in YFe₂, and in 29 crystals whose d ln m/d ln V was 1 or more, another meta-GGA found no magnetic order in half, and typically differed by a factor of two in the rest; none of those tests used our PAW files with 4f in the core."}, "notes": ["r²SCAN can give V, Cr or Mn moments that are too large, or that the real metal lacks, and may then make it far too soft. In one test, on ten metals in which a third or more of the atoms were of those elements and had at least 1 μB, three bulk moduli were 24 to 43% below the measured ones, and the rest within 18%.", "The remaining notes are on the crystal's structure and ground state.", "Tb is calculated as trivalent, with its 4f electrons held in the core, so their moment and levels are left out. Its PAW file is pslibrary's, regenerated with an added f projector that was set by agreement with VASP.", "r²SCAN can give a metal moments that are too large, or that the real one lacks, and can choose the wrong order.", "r²SCAN's large moments on Cr made several metals' volumes over 5% too large in our tests."], "caution": "The crystal's structure or ground state is in some doubt; see the notes after the results.", "values": {"log_moment_slope_with_log_volume": 1.61, "hydrostatic_bulk_modulus_GPa": 77.0}, "structure": {"cell": {"a": 8.282, "b": 9.384, "c": 5.304}, "sites": [["Tb", "2a", 0, 0, 0], ["Cr", "4c", 0.2528, 0, 0.4799], ["Cr", "8f", 0.251, 0.2437, 0.2623], ["Ge", "4c", 0.3475, 0, 0.9803], ["Ge", "4d", 0, 0.1622, 0.5073], ["Ge", "4e", 0.5, 0.1646, 0.5145]], "relaxed_in": "r²SCAN", "starting_structure": "a calculated one from the Materials Project"}, "ground_state": {"method": "r²SCAN", "program": "our DFT code", "energy_above_hull_meV_per_atom": 0, "magnetic_order_without_4f_moments": "antiferromagnetic"}, "notes_on_the_results": {"notes": ["With 2% less and more volume (steps of 0.02 in ln V), and the shape and atoms relaxed, in the same magnetic order, the pressure changes by +1.62 and −1.45 GPa, which is a bulk modulus of 77.0 GPa. Each 1% of volume changes a by 0.13%, b by 0.44% and c by 0.43%.", "The integral of the spin density's size, which is 1.52 μB per atom, changes by −3.31% when squeezed and by +3.11% when stretched, so d ln m/d ln V is 1.61.", "The remaining notes are on the crystal's structure and ground state.", "The crystal's relaxation began in space group P6/mmm with 13 atoms in the primitive cell, and didn't keep that symmetry.", "A non-collinear magnetic order, of which none was calculated, is likely to be lower."]}, "run_times": {"this_property": ["Our DFT code, r²SCAN relaxation in a fixed cell, 8 runs (26 atoms, 224 k-points, spin-polarised): from 1.8 min (3 steps) to 3.1 min (4 steps) on 16 vCPUs (AMD EPYC), summing to 20 min."]}}